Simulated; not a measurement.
{"formula": "SrMg6Zn2", "space_group": "P4/mmm", "property": "plasma frequency and Fermi velocity", "method": {"name": "r²SCAN", "program": "The DFT code and BoltzTraP2 26.3.1", "known_error": "In our tests on 28 metals, its plasma frequencies missed the measured ones by 13% in the median and were mostly too high, most of all in the magnets Fe and FeSn, at 1.7 and 2.6 times the measured."}, "notes": ["BoltzTraP2 interpolated the bands from 605 irreducible k-points. The sums over the Fermi surface are at 300 K, without spin–orbit coupling. The plasma frequency is Drude's, unscreened. All electrons are taken to have one mean free path λ, which isn't calculated. Correlations that make electrons heavier are left out."], "structure": {"cell": {"a": 4.526, "c": 10.271}, "sites": [["Sr", "1a", 0, 0, 0], ["Mg", "1b", 0, 0, 0.5], ["Mg", "1d", 0.5, 0.5, 0.5], ["Mg", "4i", 0, 0.5, 0.2844], ["Zn", "2h", 0.5, 0.5, 0.1229]], "relaxed_in": "r²SCAN", "starting_structure": "a calculated one from the Alexandria database"}, "values": {"plasma_frequency_eV": 6.32, "rms_fermi_velocity_1e5_m_per_s": 8.86, "resistivity_times_mean_free_path_1e-16_ohm_m2": 11.4, "lowest_plasma_frequency_eV": 6.08, "highest_plasma_frequency_eV": 6.45, "resistivity_times_mean_free_path_along_best_axis_1e-16_ohm_m2": 10.8, "resistivity_times_mean_free_path_along_worst_axis_1e-16_ohm_m2": 12.9}, "ground_state": {"method": "r²SCAN", "program": "dft", "energy_above_hull_meV_per_atom": 7, "magnetic_order": "none"}, "notes_on_the_results": {"notes": ["The plasma frequency is 6.45 eV in the ab plane and 6.08 along c, with a root mean square of 6.32. On their own k-mesh, these sums have 0.46 states per eV and atom at the Fermi level.", "The resistivity times λ is 10.8 × 10⁻¹⁶ Ω m² in the ab plane and 12.9 along c, with a harmonic mean of 11.4."]}, "run_times": {"this_property": ["r²SCAN single point with band energies (9 atoms, 216 k-points, bands at 50 k-points): 15 s on 4 vCPUs (AMD EPYC).", "r²SCAN single point with band energies, 6 runs (9 atoms, 216 k-points): from 10 s (bands at 105 k-points) to 17 s (bands at 605 k-points) on 16 vCPUs (AMD EPYC), summing to 89 s.", "BoltzTraP2, band interpolation and Boltzmann transport, 4 runs (9 atoms, 8 bands): from 10 s (50 irreducible k-points) to 19 s (605 irreducible k-points) on 4 vCPUs (AMD EPYC), summing to 52 s.", "Together these used 28 vCPU-minutes."]}}